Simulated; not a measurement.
{"fragment": "CH2", "formula": "CH2", "covered_by": "CH3*, 8 in the cell, or 7.6 a nm²", "face": "δ-Ni₂Si(100)", "about": "Part of a network of reactions for the thermal atomic layer deposition of Ni2Si on itself. The slab was cut from the crystal at rev-vdW-DF2's lattice (a = 5.016, b = 3.715, c = 7.040 Å), and is 6.9 Å thick, with its lowest 44% of atoms held and Ni outermost. In rev-vdW-DF2 it had the lowest surface energy, by only 1 to 3%, of 57 endings of 9 low-index faces that aren't polar, each in its smallest cell, at chemical potentials midway between those of the film's equilibria with its two neighbouring solids. In rev-vdW-DF2's tests of this slab with Cl, CO and an adatom, a finer k-mesh than the energies' moved an energy of adsorption by up to 0.007 eV (0.5%), a wider cell (where the site was the same) by 0.009 eV (0.7%), and more held layers by 0.07 eV (5.0%), where the percentages are of those energies' mean size. The film is taken to be this form of the crystal, though it may grow in another, or be amorphous.", "method": "Plane-wave PAW DFT in our DFT code. rev-vdW-DF2 made the structures and vibrations, from starts that learned potentials proposed, and r²SCAN+rVV10, optB88-vdW and RPBE are single points on those structures. optB88-vdW is close kin to rev-vdW-DF2, so their agreement shows little. RPBE has no dispersion, so it binds large fragments too weakly, to the slab and to each other. A star marks what is adsorbed. Energies are electronic, with no zero-point energy unless they say so. PET-MAD ran with D3 dispersion. The slab is Ni48Si24, with its lowest 32 atoms held, in a cell of 1.05 nm² by 22.5 Å, with a dipole correction. Its k-mesh is 2×2 shifted for structures and 3×3 for energies, which are extrapolated from a Gaussian smearing of 0.2 eV. Each energy had a search for lower electronic states. rev-vdW-DF2's also tested for a magnet, and the other methods have spin only where it found one. In a bond or a structure the slab's atoms are marked (s) and the layer's (l), and z is from the slab's highest atom under the layer alone. Atoms count as bonded within 1.22 times the sum of their covalent radii plus 0.1 Å, and hollows of different stacking aren't told apart. Wavenumbers are with the slab held still, so by the reduced mass the stretch of a bond to one of its atoms is too low, by up to about half where that atom is much the lighter. The layer is held still too, so the stretch of a heavy atom's bond to one of its light atoms can be several times too low. The layer's copies are spectators, and whatever the equation names is added to them. Every structure has that same count, which stay whole on the slab but are arranged anew, and its energy is taken against the layer alone, as its own search arranged it, which needn't be the lowest way. What is added can squeeze the spectators into the rest of a small cell, which can cost more than on a wide face at this coverage. Only a metal atom that is added, bare or in a complex, may bond to spectators, and not if one of its ligands is their like. Any other bond to one counts as another species, and so as another step. Whether such a layer would form, or last at a process's temperature, isn't tested here.", "the_layer_alone_in_rev-vdW-DF2": {"copies_by_their_bonds": {"C to 1 Ni and 1 Si": 4, "C to 2 Ni": 2, "C to 1 Ni": 2}}, "known_errors": ["Against 9 binding energies of H, O and small molecules on Ru, Rh and Ir, derived from measurements, the mean absolute error was 0.33 eV (29% of the mean size) in rev-vdW-DF2, 0.49 (43%) in r²SCAN+rVV10, 0.33 (29%) in optB88-vdW and 0.29 (25%) in RPBE. In rev-vdW-DF2, all of them were too strong. RPBE's error is mostly that of NH₃ and two alkanes, which it binds too weakly or not at all. In rev-vdW-DF2, 7 differences between them of over 0.2 eV (0.61 on average) were 25% off, and 100% had the right sign. So rev-vdW-DF2 missed our pass mark (0.2 eV and 25%, with differences under 50% off and 85% right in sign). Trends between faces are barely tested. No measured case had a halogen, a precursor or a large ligand, or was on Mo or a compound.", "That check is of clean faces. Among spectators only two values were checked, water's binding among O on Ru and CO's barrier to burning among O on Rh (with 0.44 of a layer, against the measured 0.5), and the mean absolute error was 0.18 eV (20% of the mean size) in rev-vdW-DF2, 0.33 (37%) in r²SCAN+rVV10, 0.18 (21%) in optB88-vdW and 0.27 (30%) in RPBE. These are too few for a pass.", "A lower arrangement may exist. A fragment that is no step's reactant has seldom had such a start.", "Of 161 random states and tops on covered faces, a search twice as long from another seed found one lower by over 0.1 eV for 29 (18%), by 1.12 eV at most, and only a higher one for 25. It found one for 1 of the 2 that had none.", "In 14 random cases with no spin in the narrower cells, VASP's r²SCAN+rVV10 gave the saddles' heights over their two ends within 0.008 eV of this program's on average (1.0% of their mean size), and 0.04 eV at worst."], "search": "The learned potential PET-MAD relaxed 64 starts, and then 32 changes to the lowest. Some were set aside, as a spectator broke up (11 starts). Another learned potential relaxed the lowest again. DFT relaxed 5 of the proposed structures.", "reaction": "CH4(g) → CH2* + H2(g)", "its_energy_eV": {"covered": {"rev-vdW-DF2": 1.88, "r²SCAN+rVV10": 1.91, "optB88-vdW": 1.86, "RPBE": 2.57, "range": "0.71 eV, 35% of their mean size (0.05 eV without RPBE)", "signs": "agree"}, "clean": {"rev-vdW-DF2": 1.02, "r²SCAN+rVV10": 1.01, "optB88-vdW": 1.01, "RPBE": 1.38}}, "rise_from_the_clean_face_eV": {"rev-vdW-DF2": 0.86, "r²SCAN+rVV10": 0.9, "optB88-vdW": 0.85, "RPBE": 1.18, "range": "0.33 eV, 35% of their mean size (0.05 eV without RPBE)", "signs": "agree"}, "in_rev-vdW-DF2": {"bonded": "C to 2 Ni and 1 Si", "bonded_on_the_clean_face": "C to 1 Ni and 1 Si", "bonds_to_the_slab_Å": {"C1–Si(s)": [1.96], "C1–Ni(s)": [2.02, 2.13]}, "own_bonds_Å": {"C1–H2": 1.1, "C1–H3": 1.1}, "bader_charge_e": -0.7, "bader_charges_e": {"C1": -0.77, "H2": 0.03, "H3": 0.05}, "work_function_eV": {"the_layer_alone": 4.36, "with_it": 4.33}, "wavenumbers_cm-1": "237 359 472 592 723 909 1313 2943 3026", "to_the_nearest_spectators_Å": ["H2–H(l) 2.35", "H3–C(l) 2.53", "H3–H(l) 2.66"], "structure_Å": "C1 0.00 0.00 0.92; H2 0.49 0.62 1.68; H3 -0.48 -0.86 1.40; Si(s) 0.57 0.47 -0.90; Ni(s) -1.62 0.86 0.05; Ni(s) 1.25 -1.53 0.11; H(l) 0.11 2.84 1.03; C(l) -0.20 -3.37 1.31; H(l) -2.91 -1.95 1.58"}, "run_times": ["a search for a fragment's layers with the learned potential PET-MAD (128 atoms): 4,449 s on 16 vCPUs (AMD EPYC).", "anneals by molecular dynamics, and relaxations with a learned potential, and not DFT (104 atoms): 88 s on one shared H100.", "relaxations with a learned potential, and not DFT, 2 runs (104 to 107 atoms): 2 to 3 s each on one shared H100.", "rev-vdW-DF2 relaxation of a slab in our DFT code, 10 runs (104 to 107 atoms): 66 to 269 s each on 16 vCPUs (AMD EPYC, Intel Xeon).", "rev-vdW-DF2 single point on a slab in our DFT code, with a search for lower electronic states, 4 runs (104 to 107 atoms): 40 to 309 s each on 16 vCPUs (AMD EPYC).", "a search for a fragment's poses with the learned potential PET-MAD (75 atoms): 128 s on 16 vCPUs (AMD EPYC).", "a search for a fragment's poses among spectators with the learned potential PET-MAD (107 atoms): 471 s on 16 vCPUs (AMD EPYC).", "r²SCAN+rVV10 single point on a slab in our DFT code, with a search for lower electronic states, 2 runs (104 to 107 atoms): 223 to 381 s each on 16 vCPUs (AMD EPYC, Intel Xeon).", "optB88-vdW single point on a slab in our DFT code, with a search for lower electronic states, 2 runs (104 to 107 atoms): 74 to 114 s each on 16 vCPUs (AMD EPYC).", "RPBE single point on a slab in our DFT code, with a search for lower electronic states, 2 runs (104 to 107 atoms): 28 to 50 s each on 16 vCPUs (AMD EPYC).", "rev-vdW-DF2 force constants of an adsorbate by finite differences in our DFT code (107 atoms): 672 s on 16 vCPUs (Intel Xeon)."]}